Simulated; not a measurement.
{"material": "amorphous SiO₂/largely crystalline HfO₂ with an oxide layer of 75% V and 25% Ca", "family": "dipole layers between amorphous silica and largely crystalline hafnia", "design": {"dopant": "Ca", "codopant": "V", "share": 75}, "added_cations_1e14_per_cm2": {"Ca": 1.81, "V": 5.44}, "method": "Learned potentials made this structure. NEP89 quenched the two films, and PET-MAD relaxed them, and then, with every mass set to 25 u, melted the middle of the stack at 5000 K, held it at 3200 K for 4.5 ps, cooled it to 1400 K in 9 ps and then to 100 K, and relaxed it. r²SCAN at 500 eV (PAW, Γ point, dipole correction) then relaxed it for up to 12 steps, towards 0.12 eV/Å. Atoms tagged 0 stayed where the potentials put them, and those tagged 2 moved as one body. The undoped stacks' and crystalline oxides' values were calculated beforehand in the DFT code, with the same PAW files. A threshold shift is the vacuum step of a blank, which is the same stack with a layer of HfO₂, less this stack's.", "check_against_measurements": "This method missed its check: for six elements, differences between mean shifts were 0.32 V off, where 0.25 was allowed and predicting no change gives 0.44. That supports a large change's direction, and not its size. The other quantities are unchecked. No measured shift was compared for Ca. No measured shift was compared for V.", "limits": "There is no silicon channel, gate metal or fixed charge, and the layer was put at the interface by hand. The potentials have no explicit long-range electrostatics. PET-MAD's energies favour large dipoles more than r²SCAN's do, so it probably exaggerates differences between layers. The slab's free faces can set its gap. The melt's height is fixed by an assumed volume for each oxide, which the added thickness mostly repeats.", "note": "This is one small glass. Its step scatters from glass to glass by 0.6 to 1.2 V, depending on the layer, so only the mean of many is a prediction. A state's shares are as the DFT code divides it among the atoms, and another division would give other shares.", "zero_of_the_shifts": "The blank only adds HfO₂ to HfO₂, which should shift nothing, yet its vacuum step lies 0.26 ± 0.05 V from that of the stack with no layer, for an unknown cause. So the zero of these shifts is unsure by about that much, and those from the blank were mostly more negative than the measured ones.", "threshold_shift_of_all_cells_V": {"mean": -0.392, "standard_error": 0.072, "cells": 125, "mean_from_the_stack_with_no_layer": -0.116}, "r2SCAN": {"vacuum_step_hafnia_less_silica_eV": -2.122, "slab_gap_eV": 1.178, "highest_filled_state_shares": {"Si": 0.05, "O": 0.94, "Hf": 0.0, "V": 0.0, "Ca": 0.0}, "lowest_empty_state_shares": {"Si": 0.0, "O": 0.24, "Hf": 0.03, "V": 0.73, "Ca": 0.0}, "threshold_shift_V": 0.961, "largest_force_left_eV_per_angstrom": 0.266, "dopants": {"Ca": {"effective_coordination_number": 5.88, "oxygen_bond_angstrom": 2.41, "share_of_its_oxygens_on_Si": 0.62, "share_of_its_oxygens_on_Hf": 0.23}, "V": {"effective_coordination_number": 3.86, "oxygen_bond_angstrom": 1.73, "share_of_its_oxygens_on_Si": 0.09, "share_of_its_oxygens_on_Hf": 0.57}}, "Si_O_Si_bridges": 46, "oxygens_on_one_Si": 6, "O_O_bonds": 0}, "structure_from_the_learned_potentials": {"cell_angstrom": [10.5, 10.5, 30.0], "elements": "Si Si O O Si O Si O Si Si O O O O O O Si O O Si O O Si O O O O O Si O O O O Si O O Si Si O O Si O Si Si O O Si Si O O O O O O Si O O O O O O O Si O O Si O Si Si O O Si O O O O O O Hf O Hf O O O Hf O O O O O O O Hf O O Hf O O O Hf O Hf Hf Hf Hf O Hf O Hf Hf O Hf O O O O O Hf O O Hf Hf O O Hf Hf O O O O O O O O O Hf Hf O O O Hf O Hf Hf O O V O O O O O O O O O O O V V Ca O O Ca V O O V V", "tags": "0101000011100001110111100100111111100110000111000101011000111001111011102221111221112111112212221111212212212112212121122121211112111222112111121111111111111111111111111", "positions_angstrom": [[4.026, 0.804, 6.206], [8.864, 5.472, 14.648], [7.85, 9.579, 5.36], [7.798, 6.523, 10.158], [6.425, 9.243, 6.118], [7.815, 1.216, 8.574], [9.622, 6.257, 6.035], [5.628, 2.714, 8.853], [5.036, 7.365, 11.324], [2.725, 2.305, 10.983], [9.757, 6.758, 11.469], [0.784, 2.546, 5.515], [5.471, 4.987, 5.566], [0.204, 5.222, 5.335], [9.85, 6.064, 7.654], [5.385, 7.469, 9.713], [6.798, 1.944, 9.632], [1.758, 10.002, 9.662], [6.724, 6.075, 7.627], [6.474, 6.324, 9.246], [10.36, 4.555, 9.905], [3.639, 3.673, 10.362], [0.368, 5.873, 10.769], [9.876, 7.841, 5.688], [8.093, 5.905, 5.526], [2.297, 9.609, 12.259], [2.8, 4.302, 5.454], [1.184, 4.244, 7.528], [7.961, 6.884, 11.839], [6.321, 0.815, 10.773], [1.228, 6.424, 9.446], [2.38, 1.969, 9.346], [8.278, 6.119, 16.056], [4.67, 3.972, 9.166], [5.721, 5.004, 9.769], [3.598, 0.368, 7.739], [8.024, 10.09, 8.483], [2.924, 5.09, 12.306], [6.305, 6.812, 12.118], [4.524, 2.376, 6.05], [1.084, 0.961, 5.818], [5.212, 10.276, 5.734], [9.383, 9.387, 5.93], [8.856, 9.658, 11.438], [5.299, 4.724, 15.536], [3.806, 1.107, 11.505], [1.238, 4.073, 5.916], [2.177, 0.593, 8.528], [4.113, 4.438, 7.707], [4.256, 10.447, 13.852], [6.049, 7.687, 5.719], [3.852, 6.246, 11.648], [2.629, 0.649, 5.337], [4.682, 8.903, 11.752], [7.282, 1.548, 11.901], [6.734, 9.429, 7.72], [9.28, 9.691, 7.535], [1.032, 0.646, 7.406], [7.576, 2.794, 10.849], [1.404, 5.664, 12.0], [10.46, 9.505, 11.542], [10.432, 10.447, 5.237], [4.257, 4.004, 6.149], [8.163, 10.399, 16.426], [8.319, 6.188, 13.324], [1.299, 10.345, 11.2], [8.357, 9.526, 9.922], [0.467, 5.274, 8.548], [3.833, 10.163, 12.28], [8.16, 8.491, 12.243], [8.592, 0.608, 12.116], [6.55, 6.152, 6.033], [5.431, 9.729, 23.951], [7.897, 8.31, 22.609], [2.881, 9.853, 24.065], [1.373, 9.929, 20.317], [4.349, 3.954, 17.955], [0.126, 1.108, 22.01], [2.664, 2.947, 18.702], [10.404, 9.88, 24.108], [9.733, 1.306, 23.755], [0.473, 10.296, 16.515], [0.076, 8.228, 21.98], [6.53, 6.433, 20.482], [9.5, 4.644, 23.622], [1.435, 2.963, 16.782], [9.981, 1.93, 15.257], [9.267, 8.336, 17.727], [6.833, 1.152, 18.597], [0.145, 4.783, 21.932], [2.992, 6.51, 23.992], [7.921, 4.458, 22.438], [5.254, 1.336, 19.991], [0.496, 2.969, 23.901], [8.366, 6.336, 24.082], [6.652, 9.914, 22.382], [6.552, 3.03, 20.181], [10.476, 5.466, 14.621], [5.344, 4.85, 22.007], [7.956, 2.143, 15.005], [5.46, 1.254, 22.146], [0.055, 8.239, 19.771], [4.136, 8.192, 23.503], [1.826, 2.965, 22.376], [7.715, 9.86, 18.53], [2.648, 8.219, 22.089], [1.537, 9.916, 22.458], [9.275, 4.6, 18.225], [4.188, 1.006, 23.756], [10.495, 1.267, 19.898], [1.302, 6.619, 20.314], [9.558, 7.985, 23.66], [0.306, 6.396, 23.964], [6.678, 9.844, 20.35], [2.726, 4.757, 22.148], [3.915, 1.307, 18.464], [5.713, 1.696, 24.763], [5.338, 4.689, 19.957], [9.347, 10.04, 19.703], [8.583, 2.916, 24.464], [6.862, 6.284, 22.565], [0.057, 4.815, 19.816], [7.971, 0.826, 23.034], [1.32, 2.919, 20.316], [4.255, 4.893, 23.657], [8.088, 6.33, 17.98], [7.024, 2.824, 16.635], [6.756, 8.082, 18.369], [2.076, 1.345, 14.83], [3.412, 2.97, 23.826], [6.728, 4.852, 18.354], [9.581, 8.612, 14.839], [9.56, 1.78, 17.893], [5.484, 6.722, 23.939], [2.666, 1.101, 22.234], [1.619, 6.42, 22.394], [7.89, 3.074, 18.653], [1.434, 1.151, 18.442], [5.944, 4.249, 24.443], [3.996, 3.043, 20.305], [2.85, 9.997, 18.603], [5.334, 8.235, 21.887], [5.292, 8.056, 19.846], [6.773, 2.763, 23.524], [1.774, 4.883, 18.698], [3.295, 10.182, 16.545], [3.29, 6.694, 15.112], [2.562, 3.446, 12.339], [8.364, 3.912, 14.53], [3.842, 8.188, 18.388], [2.147, 7.809, 14.736], [1.288, 1.443, 11.487], [4.689, 7.41, 14.95], [6.828, 1.834, 13.422], [9.306, 2.902, 20.142], [9.342, 6.611, 19.685], [3.016, 5.273, 13.954], [3.983, 6.258, 19.702], [9.549, 9.346, 16.265], [2.63, 6.717, 18.53], [1.254, 3.627, 14.355], [4.226, 9.96, 20.073], [1.461, 8.131, 18.318], [0.386, 7.467, 13.362], [0.361, 1.637, 16.718], [2.948, 6.267, 16.953], [4.502, 2.165, 15.738], [5.306, 3.51, 16.534], [3.529, 0.721, 15.235]]}, "structure_after_r2SCAN": {"cell_angstrom": [10.5, 10.5, 30.0], "elements": "Si Si O O Si O Si O Si Si O O O O O O Si O O Si O O Si O O O O O Si O O O O Si O O Si Si O O Si O Si Si O O Si Si O O O O O O Si O O O O O O O Si O O Si O Si Si O O Si O O O O O O Hf O Hf O O O Hf O O O O O O O Hf O O Hf O O O Hf O Hf Hf Hf Hf O Hf O Hf Hf O Hf O O O O O Hf O O Hf Hf O O Hf Hf O O O O O O O O O Hf Hf O O O Hf O Hf Hf O O V O O O O O O O O O O O V V Ca O O Ca V O O V V", "tags": "0101000011100001110111100100111111100110000111000101011000111001111011102221111221112111112212221111212212212112212121122121211112111222112111121111111111111111111111111", "positions_angstrom": [[4.026, 0.804, 6.206], [9.083, 5.396, 14.409], [7.85, 9.579, 5.36], [7.905, 6.479, 10.127], [6.425, 9.243, 6.118], [7.815, 1.216, 8.574], [9.622, 6.257, 6.035], [5.628, 2.714, 8.853], [5.051, 7.349, 11.148], [2.605, 2.167, 10.993], [9.851, 6.674, 11.558], [0.784, 2.546, 5.515], [5.471, 4.987, 5.566], [0.204, 5.222, 5.335], [9.85, 6.064, 7.654], [5.498, 7.476, 9.573], [6.821, 1.958, 9.614], [1.763, 9.973, 9.634], [6.724, 6.075, 7.627], [6.575, 6.31, 9.217], [10.348, 4.508, 9.875], [3.639, 3.871, 10.411], [0.393, 5.772, 10.781], [9.876, 7.841, 5.688], [8.093, 5.905, 5.526], [2.325, 9.544, 12.218], [2.8, 4.302, 5.454], [1.184, 4.244, 7.528], [7.963, 6.774, 11.803], [6.309, 0.878, 10.789], [1.221, 6.398, 9.467], [2.38, 1.999, 9.353], [8.442, 5.935, 15.825], [4.721, 4.027, 9.155], [5.831, 4.986, 9.766], [3.598, 0.368, 7.739], [8.024, 10.09, 8.483], [3.122, 4.888, 11.889], [6.277, 6.774, 11.993], [4.524, 2.376, 6.05], [1.084, 0.961, 5.818], [5.212, 10.276, 5.734], [9.383, 9.387, 5.93], [8.837, 9.562, 11.474], [5.573, 4.541, 15.226], [3.757, 1.031, 11.366], [1.238, 4.073, 5.916], [2.177, 0.593, 8.528], [4.113, 4.438, 7.707], [4.489, 10.418, 13.625], [6.049, 7.687, 5.719], [3.799, 6.319, 11.343], [2.629, 0.649, 5.337], [4.705, 8.895, 11.528], [7.346, 1.576, 11.852], [6.734, 9.429, 7.72], [9.28, 9.691, 7.535], [1.032, 0.646, 7.406], [7.722, 2.76, 10.765], [1.524, 5.442, 11.89], [10.45, 9.404, 11.536], [10.432, 10.447, 5.237], [4.257, 4.004, 6.149], [8.449, 10.212, 16.112], [8.191, 5.81, 13.139], [1.271, 10.239, 11.165], [8.341, 9.561, 9.95], [0.467, 5.274, 8.548], [3.875, 10.103, 12.134], [8.153, 8.37, 12.244], [8.541, 0.503, 12.219], [6.55, 6.152, 6.033], [5.685, 9.517, 23.565], [8.151, 8.098, 22.223], [3.135, 9.641, 23.678], [1.617, 9.709, 19.922], [4.567, 3.802, 17.646], [0.384, 0.9, 21.627], [2.92, 2.755, 18.342], [10.658, 9.669, 23.722], [9.987, 1.094, 23.369], [0.762, 10.012, 16.279], [0.327, 8.013, 21.602], [6.831, 6.177, 20.019], [9.754, 4.432, 23.236], [1.568, 2.9, 16.495], [10.341, 1.557, 14.876], [9.494, 8.111, 17.419], [7.063, 0.948, 18.213], [0.4, 4.571, 21.558], [3.246, 6.298, 23.606], [8.175, 4.246, 22.052], [5.514, 1.122, 19.624], [0.75, 2.757, 23.515], [8.62, 6.124, 23.696], [6.906, 9.702, 21.996], [6.804, 2.82, 19.814], [10.655, 5.692, 14.341], [5.604, 4.663, 21.624], [8.339, 1.986, 14.707], [5.714, 1.042, 21.76], [0.291, 8.029, 19.37], [4.39, 7.981, 23.117], [2.08, 2.753, 21.99], [7.951, 9.662, 18.15], [2.903, 8.008, 21.703], [1.791, 9.704, 22.072], [9.475, 4.419, 17.937], [4.442, 0.794, 23.369], [10.756, 1.049, 19.49], [1.546, 6.417, 19.946], [9.812, 7.773, 23.274], [0.56, 6.184, 23.578], [6.92, 9.659, 19.98], [2.98, 4.546, 21.762], [4.162, 1.11, 18.149], [5.967, 1.485, 24.377], [5.56, 4.453, 19.573], [9.586, 9.846, 19.332], [8.837, 2.704, 24.078], [7.116, 6.073, 22.179], [0.302, 4.62, 19.464], [8.226, 0.614, 22.648], [1.568, 2.723, 19.931], [4.509, 4.682, 23.271], [8.246, 6.14, 17.738], [7.408, 2.659, 16.289], [6.961, 7.902, 18.001], [2.366, 1.163, 14.926], [3.666, 2.758, 23.44], [6.894, 4.556, 17.888], [9.841, 8.466, 14.498], [9.852, 1.568, 17.515], [5.738, 6.51, 23.553], [2.92, 0.89, 21.848], [1.873, 6.208, 22.008], [8.176, 2.83, 18.304], [1.733, 0.966, 18.049], [6.198, 4.037, 24.057], [4.233, 2.837, 19.977], [3.115, 9.779, 18.265], [5.613, 7.973, 21.511], [5.521, 7.828, 19.472], [7.027, 2.551, 23.138], [2.019, 4.706, 18.339], [3.774, 9.902, 16.281], [3.803, 6.429, 14.763], [2.517, 3.256, 12.245], [9.07, 3.727, 14.395], [4.055, 7.968, 18.073], [2.714, 7.605, 14.414], [1.188, 1.318, 11.452], [5.213, 7.145, 14.77], [6.943, 2.06, 13.333], [9.561, 2.653, 19.802], [9.579, 6.41, 19.385], [3.462, 5.081, 13.545], [4.239, 6.039, 19.347], [9.826, 9.134, 15.957], [2.862, 6.464, 18.142], [1.263, 3.76, 14.104], [4.48, 9.743, 19.734], [1.687, 7.851, 17.908], [0.886, 7.521, 13.129], [0.713, 1.43, 16.332], [3.263, 6.033, 16.584], [4.881, 1.996, 15.631], [5.691, 3.419, 16.318], [3.892, 0.591, 15.11]]}, "run_times": ["melt and quench of 2 cells with the learned potential PET-MAD, 64 runs (169 atoms): 3,159 to 12,857 s each on 4 vCPUs (AMD EPYC, Intel Xeon).", "r²SCAN relaxation, 128 runs (169 atoms): 112 to 1,063 s each on 16 vCPUs (AMD EPYC, Intel Xeon).", "HSE06 single point, 4 runs (169 atoms): 953 to 1,256 s each on 16 vCPUs (AMD EPYC, Intel Xeon)."]}